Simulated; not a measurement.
{"formula": "BaTiO3", "space_group": "Pm-3m", "property": "pair of antisites", "of": {"defect": "Ba and Ti on each other's sites", "charge": 0}, "method": {"name": "r²SCAN supercell, relaxed in a fixed cell", "program": "dft", "known_error": "It wasn't checked against measurement; in seven tests a larger cell changed it by up to 0.34 eV, and may change it by more where the two atoms aren't neighbours or leave their sites."}, "notes": ["Only the neutral defect was calculated, though in a crystal with a gap a charged one may cost less.", "The remaining notes are on the crystal's structure and ground state.", "A measured crystal that otherwise matches it is reported with a distortion to a lower symmetry, which the calculated one lacks.", "The crystal lies 9 meV per atom above another structure of this formula, a measured one (COD 9016624) in space group R3m.", "A real form can lie above another if it is made at high pressure or temperature. DFT can also misrank two forms, as r²SCAN puts rutile above anatase, and hcp Co above bcc.", "The gap in r²SCAN is typically 20 to 30% too narrow, by our tests."], "values": {"energy_to_exchange_two_nearby_atoms_eV": null}, "structure": {"cell": {"a": 3.994}, "sites": [["Ba", "1a", 0, 0, 0], ["Ti", "1b", 0.5, 0.5, 0.5], ["O", "3c", 0, 0.5, 0.5]], "relaxed_in": "r²SCAN", "starting_structure": "a calculated one from the Materials Project"}, "ground_state": {"method": "r²SCAN", "program": "dft", "energy_above_hull_meV_per_atom": 9, "magnetic_order": "none"}, "notes_on_the_results": {"notes": ["Its energy isn't settled. The crystal itself has a lower form, into which the defect lets it relax. With both atoms back on their own sites, the supercell of 80 atoms relaxes to 6 meV per atom under the crystal, or 0.50 eV in all. There Ti has moved furthest, by 0.16 Å, and to within 0.1 Å the space group is R3m. In a supercell of 80 atoms that repeats every 11.3 Å, the calculation gave 9.05 eV for the exchange of Ba–Ti (3.46 Å). The swap is set against the supercell relaxed without it, which lies 0.50 eV under the undistorted crystal. A lone swap's energy in this crystal may be very different, so nothing here counts as a value. A learned potential (PET-OMat) gave DFT its first guess."]}, "run_times": {"this_property": ["The learned potential PET-OMat, relaxations of a supercell with an antisite pair (80 atoms, 1 defect position): 40 s on 16 vCPUs (AMD EPYC).", "r²SCAN relaxation in a fixed cell, 2 runs (80 atoms, 2×2×2 k-mesh): 65 s (5 steps) and 4.9 min (22 steps) on 16 vCPUs (AMD EPYC).", "r²SCAN single point, 4 runs (80 atoms): from 16 s (16 k-points) to 1.8 min (2×2×2 k-mesh, spin-polarised) on 16 vCPUs, summing to 3.6 min.", "r²SCAN single point, 2 runs (5 atoms): 1 s (128 k-points) and 3 s (256 k-points) on 4 vCPUs (Intel Xeon).", "Together these used 2.7 vCPU-hours.", "Its runs, timed or not, include those on the perfect crystal."]}}